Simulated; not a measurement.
{"formula": "SrGeTeO6", "space_group": "P312", "property": "quasiparticle band gap", "method": {"name": "G₀W₀ from r²SCAN, without phonons or spin–orbit coupling, but for the values that name the coupling", "program": "dft", "known_error": "In our tests on 25 oxides such as SnO₂, CaO and LaAlO₃, G₀W₀ from r²SCAN missed 12 measured band gaps by 0.4 eV on average, either way, and lay 0.3 above 13 edges of absorption."}, "notes": ["For the gap with spin–orbit coupling, each band edge is moved as the coupling moves it in r²SCAN.", "Excitons absorb light below this gap: by some tens of meV in a covalent semiconductor, by up to several tenths of an eV in an oxide, and by 1 to 4 eV where molecular ions or separate groups, such as NO₂⁻ or VO₄³⁻, hold them.", "The DFT code gives the quasiparticle levels, and our own scripts extrapolate them in plane waves and k-points and interpolate them onto a denser mesh of k-points.", "Coordinates of k are in the reciprocal axes of the conventional cell."], "caution": "Some of these results are doubtful; see the notes after them.", "values": {"band_gap_eV": 6.11, "gap_type": "indirect", "valence_top_at": "near k = (0.25, 0, 0)", "conduction_bottom_at": "Γ", "least_direct_gap_eV": 6.32, "least_direct_gap_at": "Γ", "numerical_error_eV": 0.06, "quasiparticle_weight_at_valence_top": 0.78, "quasiparticle_weight_at_conduction_bottom": 0.84, "gap_between_the_same_states_in_r²SCAN_eV": 4.01, "gap_between_the_same_states_with_bare_exchange_eV": 13.6, "band_gap_with_spin_orbit_eV": 6.12, "least_direct_gap_with_spin_orbit_eV": 6.31}, "structure": {"cell": {"a": 5.079, "c": 5.442}, "sites": [["Sr", "1a", 0, 0, 0], ["Ge", "1d", "1/3", "2/3", 0.5], ["Te", "1f", "2/3", "1/3", 0.5], ["O", "6l", 0.004, 0.3823, 0.6977]], "relaxed_in": "r²SCAN", "starting_structure": "a measured one from the Crystallography Open Database"}, "ground_state": {"method": "r²SCAN", "program": "dft", "energy_above_hull_meV_per_atom": 0, "band_gap_eV": 4.0, "band_gap_with_spin_orbit_eV": 4.0, "magnetic_order": "none"}, "notes_on_the_results": {"notes": ["In r²SCAN the valence-band top is at a point near k = (0.65, −0.31, 0.23), where G₀W₀'s band is too near its own top to tell which is higher.", "On 64 k-points, with the screening and the empty bands cut off at 100 eV, G₀W₀'s gap is an unconverged 5.90 eV. Extrapolating the mesh, from 24 and 64 points, changes that by −0.01 eV. Extrapolating the basis, by runs with harder PAW files and cutoffs of up to 260 eV on a coarser mesh, and by a remainder that is fitted to higher cutoffs in small cells, changes it by +0.22 eV. The numerical error is about ±0.06 eV, mostly from the basis.", "Spin–orbit coupling changes r²SCAN's gap by under 0.02 eV."]}, "run_times": {"this_property": ["G₀W₀@r²SCAN quasiparticle energies with their ground state, 6 runs (9 atoms): from 8 s (2×2×2 k-mesh, 314 bands, 100 eV screening cutoff) to 49 s (2×2×2 k-mesh, 1,195 bands, 260 eV screening cutoff) on 4 vCPUs (AMD EPYC), summing to 2.4 min.", "r²SCAN single point with band energies, 2 runs (9 atoms, 81 k-points): 6 s (bands at 4 k-points) and 7 s (bands at 1 k-point) on 4 vCPUs (AMD EPYC).", "r²SCAN+SOC single point with band energies (9 atoms, 81 k-points, with a search for the band edges over many further k-points): 10 s on 16 vCPUs (AMD EPYC).", "Together these used 13 vCPU-minutes."]}}